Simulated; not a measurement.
{"step": "CH3C* + O* → CH2C* + OH*", "face": "Ir(100)", "about": "Part of a network of reactions for the thermal atomic layer deposition of Ir on itself. The slab was cut from the crystal at rev-vdW-DF2's lattice (a = 3.859 Å), and is 7.7 Å thick, with its lowest 60% of atoms held. In rev-vdW-DF2 its surface energy is 22% above that of the lowest face that was tried, (111). In rev-vdW-DF2's tests of this slab with Cl, CO and an adatom, a finer k-mesh than the energies' moved an energy of adsorption by up to 0.009 eV (0.5%), a wider cell (where the site was the same) by 0.02 eV (0.9%), and more held layers by 0.06 eV (3.3%), where the percentages are of those energies' mean size. This face is as it was cut. A real clean Ir(100) takes on a denser, nearly hexagonal top layer, which many adsorbates undo, and which wasn't calculated.", "method": "Plane-wave PAW DFT in our DFT code. rev-vdW-DF2 made the structures and vibrations, from starts that learned potentials proposed, and r²SCAN+rVV10, optB88-vdW and RPBE are single points on those structures. optB88-vdW is close kin to rev-vdW-DF2, so their agreement shows little, and RPBE has no dispersion, so it binds large fragments too weakly. A star marks what is adsorbed. Each fragment is alone in its cell on a clean face, where a film that grows is crowded and rough. Energies are electronic, with no zero-point energy unless they say so. The slab is Ir80, with its lowest 48 atoms held, in a cell of 1.19 nm² by 25 Å, with a dipole correction. Its k-mesh is 2×2 shifted for structures and 3×3 shifted for energies, which are extrapolated from a Gaussian smearing of 0.2 eV. Each energy had a search for lower electronic states. rev-vdW-DF2's also tested for a magnet, and the other methods have spin only where it found one. Wavenumbers are with the slab held still, so by the reduced mass the stretch of a bond to one of its atoms is too low, by up to about half where that atom is much the lighter. Reactants and products are each at their lowest found, and apart, from runs that aren't among those timed here. Atoms count as bonded within 1.22 times the sum of their covalent radii plus 0.1 Å, and hollows of different stacking aren't told apart.", "search": "The learned potential PET-MAD began 18 scans and 40 guesses with the bonds half made, and refined the lowest, which it also tried at 24 other places. Another learned potential climbed from 32 copies of the lowest tops. DFT tried 1 of the lowest paths, and a lower one may exist. Moves between sites and conformers are taken to be faster than the step. One calculator jumped between all these structures, which is the likely cause of any warning on its trajectory's energy.", "known_errors": ["Against 15 barriers of small molecules on Ru, Rh, Ir and NiAl, derived from measurements (three are those of functionals that match molecular beams, one of them RPBE), the mean absolute error was 0.41 eV (46% of the mean size) in rev-vdW-DF2, 0.50 (55%) in r²SCAN+rVV10, 0.35 (39%) in optB88-vdW and 0.16 (18%) in RPBE. On average rev-vdW-DF2 put the 7 from the gas 0.56 eV (77%) too low, the 5 splittings on the surface 0.29 eV (31%) too low and the 3 recombinations 0.28 eV (22%) too high. In rev-vdW-DF2, 29 differences between them of over 0.2 eV (0.87 on average) were 58% off, and 86% had the right sign. So rev-vdW-DF2 missed our pass mark (0.2 eV and 25%, with differences under 50% off and 85% right in sign). RPBE met it. Trends between faces are barely tested. No measured case had a halogen, a precursor or a large ligand, or was on Mo or a silicide.", "A random 162 steps were searched again on PET-MAD alone, about three times as hard and from another seed. In rev-vdW-DF2 its top was over 0.1 eV lower (about 14% of a typical barrier) in 24, and that much higher in 11. Only 10 of the lower ones were converged saddles that lead to the products, and those were at most 0.5 eV lower.", "As a test of the program alone, VASP made r²SCAN+rVV10 single points on the same structures for 1099 steps of smaller fragments without spin. Its barriers differed from our DFT code's by a mean 0.004 eV (0.6% of their mean size), and by at most 0.03."], "outcome": "The top is a saddle that was converged on DFT's forces, with a negative curvature along its mode. DFT relaxations from its two sides gave the structures before and after it. Those could stop at 0.05 eV/Å, so either may be a shelf and no true minimum.", "top_above_the_reactants_eV": {"rev-vdW-DF2": 0.92, "r²SCAN+rVV10": 0.96, "optB88-vdW": 0.9, "RPBE": 0.98, "range": "0.08 eV, 9% of their mean size (0.06 eV without RPBE)"}, "reaction_energy_eV": {"rev-vdW-DF2": 0.07, "r²SCAN+rVV10": -0.02, "optB88-vdW": 0.12, "RPBE": 0.17, "range": "0.19 eV, of values near zero (0.14 eV without RPBE)", "signs": "too near zero to tell"}, "rates": {"about": "By transition-state theory, at kT/h over the highest in free energy of the top and the two sides, with no tunnelling, diffusion or count of equivalent paths. Where two fragments meet, a constant is per site, and is to be multiplied by both coverages. The adsorbate's atoms vibrate harmonically on a rigid slab, with imaginary modes and those under 50 cm⁻¹ raised to that, which understates the entropy of what is loosely bound.", "°C": [200, 300, 400], "forward": {"rev-vdW-DF2_zero_point_change_to_the_top_eV": -0.11, "rev-vdW-DF2_prefactor_over_the_top_at_300_°C_per_s": "6.1e+11", "log10_rate_constant_per_s": {"rev-vdW-DF2": [3.1, 4.6, 5.7], "r²SCAN+rVV10": [2.7, 4.3, 5.4], "optB88-vdW": [3.4, 4.8, 5.9], "RPBE": [2.5, 4.1, 5.3], "range": [0.9, 0.7, 0.6], "range_without_RPBE": [0.7, 0.5, 0.5]}}, "backward": {"rev-vdW-DF2_zero_point_change_to_the_top_eV": -0.12, "rev-vdW-DF2_prefactor_over_the_top_at_300_°C_per_s": "3.4e+12", "log10_rate_constant_per_s": {"rev-vdW-DF2": [4.7, 6.1, 7.0], "r²SCAN+rVV10": [3.4, 5.0, 6.2], "optB88-vdW": [5.5, 6.7, 7.6], "RPBE": [5.2, 6.5, 7.4], "range": [2.1, 1.7, 1.4], "range_without_RPBE": [2.1, 1.7, 1.4]}}}, "in_rev-vdW-DF2": {"apart": {"CH3C*": "C to 4 Ir", "O*": "O to 2 Ir", "CH2C*": "C to 4 Ir; C to 1 Ir", "OH*": "O to 2 Ir"}, "along_the_path": {"before": {"eV_against_the_top_on_the_structures_mesh": -0.65, "parting_C2–H3_Å": 1.11, "forming_H3–O6_Å": 2.62, "bonded": "C to 2 Ir; O to 2 Ir"}, "top": {"eV_against_the_top_on_the_structures_mesh": 0.0, "parting_C2–H3_Å": 1.37, "forming_H3–O6_Å": 1.26, "bonded": "C to 2 Ir; O to 2 Ir"}, "after": {"eV_against_the_top_on_the_structures_mesh": -0.29, "parting_C2–H3_Å": 2.08, "forming_H3–O6_Å": 1.0, "bonded": "C to 2 Ir; O to 2 Ir"}}, "at_the_top": {"bonds_to_the_slab_Å": {"C1–Ir(s)": [1.98, 1.98], "O6–Ir(s)": [2.01, 2.01]}, "own_bonds_Å": {"C1–C2": 1.39, "C2–H3": 1.37, "C2–H4": 1.1, "C2–H5": 1.1}, "bader_charge_e": -0.76, "bader_charges_e": {"C1": -0.3, "C2": -0.13, "H3": 0.41, "H4": 0.06, "H5": 0.06, "O6": -0.86}, "work_function_eV": {"clean": 5.81, "with_it": 5.44}, "d_band_centre_of_the_bonded_atoms_when_clean_eV": -2.02, "largest_move_of_a_slab_atom_Å": 0.12, "wavenumbers_cm-1": "1293i 161 196 365 405 438 449 468 582 589 898 981 1227 1262 1323 1431 2983 3064", "structure_Å": "C1 0.00 0.00 1.50; C2 0.00 0.49 2.80; H3 0.00 1.75 2.24; H4 -0.93 0.44 3.38; H5 0.93 0.44 3.38; O6 0.00 2.76 1.49; Ir(s) -1.37 -0.11 0.08; Ir(s) 1.37 -0.11 0.08; Ir(s) -1.44 2.69 0.09; Ir(s) 1.44 2.69 0.09"}}, "run_times": ["a search for a fragment's poses with the learned potential PET-MAD (85 atoms): 179 s on 16 vCPUs (AMD EPYC).", "a search for a step's saddles with the learned potential PET-MAD (86 atoms): 2,223 s on 16 vCPUs (Intel Xeon).", "rev-vdW-DF2 search for a saddle and its ends in our DFT code, with the learned potential PET-MAD choosing the steps (86 atoms): 565 s on 16 vCPUs (Intel Xeon).", "rev-vdW-DF2 relaxation of a slab in our DFT code (80 atoms): 58 s on 16 vCPUs (Intel Xeon).", "rev-vdW-DF2 single point on a slab in our DFT code, with a search for lower electronic states, 3 runs (80 to 86 atoms): 29 to 779 s each on 16 vCPUs (AMD EPYC, Intel Xeon).", "r²SCAN+rVV10 single point on a slab in our DFT code, with a search for lower electronic states, 2 runs (80 to 86 atoms): 193 to 239 s each on 16 vCPUs (AMD EPYC).", "optB88-vdW single point on a slab in our DFT code, with a search for lower electronic states, 2 runs (80 to 86 atoms): 49 to 117 s each on 16 vCPUs (AMD EPYC, Intel Xeon).", "RPBE single point on a slab in our DFT code, with a search for lower electronic states, 2 runs (80 to 86 atoms): 56 to 80 s each on 16 vCPUs (AMD EPYC).", "searches for saddles and their ends with a learned potential, and not DFT (86 atoms): 18 s on one shared H100.", "rev-vdW-DF2 force constants of an adsorbate by finite differences in our DFT code (86 atoms): 758 s on 16 vCPUs (AMD EPYC)."]}